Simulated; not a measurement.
{"material": "amorphous SiO₂/largely crystalline HfO₂ with an oxide layer of 50% Dy and 50% Ga", "family": "dipole layers between amorphous silica and largely crystalline hafnia", "design": {"dopant": "Ga", "codopant": "Dy", "share": 50}, "added_cations_1e14_per_cm2": {"Dy": 3.63, "Ga": 3.63}, "method": "Learned potentials made this structure. NEP89 quenched the two films, and PET-MAD relaxed them, and then, with every mass set to 25 u, melted the middle of the stack at 5000 K, held it at 3200 K for 4.5 ps, cooled it to 1400 K in 9 ps and then to 100 K, and relaxed it. r²SCAN in our DFT code at 500 eV (PAW, Γ point, dipole correction) then relaxed it for up to 12 steps, towards 0.12 eV/Å. Atoms tagged 0 stayed where the potentials put them, and those tagged 2 moved as one body. The undoped stacks' and crystalline oxides' values were calculated beforehand in our DFT code, with the same PAW files. A threshold shift is the vacuum step of a blank, which is the same stack with a layer of HfO₂, less this stack's. The learned potential is poor for open 4f shells, so it melted Y in place of Dy, and only the DFT relaxation tells the two apart. There Dy is trivalent, with its 4f electrons held in the core, so their levels are left out of the gap.", "check_against_measurements": "This method missed its check: for six elements, differences between mean shifts were 0.32 V off, where 0.25 was allowed and predicting no change gives 0.44. That supports a large change's direction, and not its size. The other quantities are unchecked. Measured with Dy alone, in other stacks: about −0.25 V from a 1 nm cap, of which an unknown share reached the interface (Van Elshocht et al., Journal of Vacuum Science and Technology B 27, 209, 2009). No measured shift was compared for Ga.", "limits": "There is no silicon channel, gate metal or fixed charge, and the layer was put at the interface by hand. The potentials have no explicit long-range electrostatics. PET-MAD's energies favour large dipoles more than r²SCAN's do, so it probably exaggerates differences between layers. The slab's free faces can set its gap. The melt's height is fixed by an assumed volume for each oxide, which the added thickness mostly repeats.", "note": "This is one small glass. Its step scatters from glass to glass by 0.6 to 1.2 V, depending on the layer, so only the mean of many is a prediction. A state's shares are as our DFT code divides it among the atoms, and another division would give other shares.", "caution": "Some of these results are doubtful; see the notes after them.", "zero_of_the_shifts": "The blank only adds HfO₂ to HfO₂, which should shift nothing, yet its vacuum step lies 0.26 ± 0.05 V from that of the stack with no layer, for an unknown cause. So the zero of these shifts is unsure by about that much, and those from the blank were mostly more negative than the measured ones. This layer's mean shift is negative from the blank and positive from the stack with no layer, so the calculation doesn't show which way it moves a threshold.", "threshold_shift_of_all_cells_V": {"mean": -0.204, "standard_error": 0.069, "cells": 127, "mean_from_the_stack_with_no_layer": 0.061}, "r2SCAN": {"vacuum_step_hafnia_less_silica_eV": -1.241, "slab_gap_eV": 4.36, "highest_filled_state_shares": {"O": 0.95, "Si": 0.01, "Hf": 0.03, "Dy": 0.0, "Ga": 0.01}, "lowest_empty_state_shares": {"O": 0.58, "Si": 0.08, "Hf": 0.03, "Dy": 0.08, "Ga": 0.23}, "threshold_shift_V": 0.096, "largest_force_left_eV_per_angstrom": 0.114, "dopants": {"Dy": {"effective_coordination_number": 5.37, "oxygen_bond_angstrom": 2.246, "share_of_its_oxygens_on_Si": 0.3, "share_of_its_oxygens_on_Hf": 0.87}, "Ga": {"effective_coordination_number": 4.35, "oxygen_bond_angstrom": 1.891, "share_of_its_oxygens_on_Si": 0.42, "share_of_its_oxygens_on_Hf": 0.68}}, "Si_O_Si_bridges": 40, "oxygens_on_one_Si": 16, "O_O_bonds": 0}, "structure_from_the_learned_potentials": {"cell_angstrom": [10.5, 10.5, 29.0], "elements": "O O O O O O O O O Si O O Si Si O Si Si Si O O O O O O O Si O O O O O Si O O O O O O O O O O Si Si Si O Si O O O Si O O O Si Si O O Si Si Si O Si O Si Si O O Si O Si Si O Hf O O Hf Hf Hf O O Hf Hf O O O O Hf O O O O Hf Hf Hf Hf Hf O O O O Hf Hf O O O Hf O Hf O O O Hf Hf O O Hf O O Hf O Hf O O O Hf Hf O O O O O O Hf O O O O O O O O O O Dy O O Ga O O O Ga O Ga O Ga O Dy O O Dy Dy O O", "tags": "01101110110101000101001000100111001000011100110111111101000100000100111121112212122111121122111111222112222212221121222222121221111122122212111111111111111111111111", "positions_angstrom": [[2.528, 2.356, 7.88], [3.346, 6.69, 11.165], [7.057, 2.112, 10.415], [9.384, 2.866, 5.607], [2.312, 1.21, 12.022], [1.023, 6.242, 10.578], [9.179, 3.446, 14.736], [5.701, 1.542, 8.265], [4.524, 1.664, 10.604], [2.184, 7.322, 10.189], [9.777, 0.232, 5.877], [9.959, 8.147, 10.385], [1.121, 2.605, 8.654], [0.462, 10.438, 14.778], [4.651, 5.591, 5.337], [5.046, 5.304, 8.492], [5.757, 1.38, 6.652], [8.898, 9.167, 9.769], [10.267, 6.33, 7.693], [1.686, 0.951, 14.996], [6.161, 8.542, 7.995], [0.676, 4.146, 8.497], [4.266, 7.05, 15.502], [8.3, 8.687, 6.325], [2.06, 7.514, 8.478], [2.782, 2.344, 6.261], [4.016, 10.119, 12.377], [6.246, 7.569, 5.552], [6.214, 5.723, 7.46], [7.788, 6.472, 14.726], [2.03, 8.878, 10.652], [9.973, 6.581, 10.872], [2.756, 3.814, 5.573], [6.211, 10.37, 6.178], [6.52, 0.08, 12.067], [10.495, 1.789, 7.812], [9.468, 9.701, 8.331], [2.093, 6.323, 6.168], [4.251, 1.66, 6.039], [5.18, 8.972, 10.405], [1.017, 2.298, 10.224], [7.58, 8.194, 9.947], [6.706, 8.83, 6.498], [8.045, 3.649, 6.194], [5.447, 9.376, 11.933], [8.436, 1.864, 12.59], [3.29, 5.213, 6.156], [6.244, 8.587, 15.779], [0.637, 3.066, 12.87], [5.267, 6.563, 9.503], [3.986, 1.3, 12.075], [5.398, 3.948, 9.358], [8.706, 0.014, 10.662], [7.111, 1.841, 14.86], [1.117, 7.121, 7.207], [7.699, 1.026, 11.434], [1.428, 1.684, 5.613], [7.371, 4.934, 5.365], [9.78, 4.975, 8.459], [1.619, 2.747, 11.669], [6.162, 5.963, 5.854], [6.855, 2.518, 6.217], [9.676, 9.382, 6.761], [8.59, 4.231, 7.634], [10.389, 1.69, 6.181], [6.044, 7.984, 9.467], [3.717, 4.89, 7.686], [0.492, 8.458, 6.515], [4.664, 8.451, 16.197], [9.196, 5.484, 9.907], [5.65, 2.372, 9.646], [8.56, 1.979, 14.229], [3.492, 9.098, 23.663], [3.196, 1.041, 16.288], [10.415, 7.976, 19.638], [9.604, 6.572, 12.426], [1.743, 2.697, 23.232], [1.743, 7.946, 23.23], [0.324, 4.379, 18.203], [6.995, 6.657, 23.599], [10.195, 2.611, 19.058], [3.492, 5.282, 22.132], [5.243, 7.945, 23.231], [0.757, 9.492, 13.424], [0.059, 0.187, 19.932], [4.941, 3.323, 18.79], [4.767, 8.408, 17.855], [10.496, 0.032, 22.132], [1.653, 5.93, 17.972], [5.273, 5.779, 17.957], [10.491, 3.848, 23.656], [5.242, 9.412, 21.843], [10.445, 9.266, 18.005], [5.378, 1.534, 19.48], [5.149, 6.976, 19.562], [5.87, 6.825, 14.294], [6.691, 4.344, 18.257], [3.997, 2.86, 16.153], [10.494, 6.658, 23.599], [3.494, 1.408, 23.605], [1.744, 4.161, 21.841], [0.777, 4.184, 14.59], [1.839, 7.088, 19.595], [8.745, 9.416, 21.839], [1.745, 1.435, 21.651], [8.746, 6.687, 21.645], [8.743, 2.695, 23.225], [10.494, 9.099, 23.656], [8.746, 1.283, 19.503], [6.99, 3.846, 23.652], [5.24, 1.433, 21.645], [6.994, 1.406, 23.596], [8.766, 6.759, 19.387], [1.564, 1.639, 19.542], [5.243, 6.684, 21.647], [3.587, 8.233, 20.036], [5.241, 2.696, 23.226], [8.742, 4.164, 21.837], [8.748, 1.436, 21.643], [10.492, 5.281, 22.13], [1.746, 6.683, 21.647], [6.993, 0.03, 22.13], [2.066, 3.443, 19.023], [3.493, 3.849, 23.658], [8.801, 5.098, 17.823], [6.992, 5.281, 22.13], [3.493, 0.031, 22.136], [10.448, 5.452, 19.971], [3.444, 0.562, 20.009], [6.939, 0.205, 19.946], [3.486, 5.682, 19.969], [1.935, 0.762, 17.794], [1.746, 9.41, 21.839], [8.744, 7.948, 23.227], [10.208, 5.733, 15.371], [3.493, 6.656, 23.602], [10.493, 1.407, 23.602], [5.24, 4.162, 21.836], [1.908, 8.722, 18.248], [6.994, 9.097, 23.656], [7.008, 7.9, 19.433], [2.877, 3.73, 11.547], [7.054, 5.419, 19.961], [7.274, 2.515, 18.937], [3.412, 4.54, 17.685], [8.867, 0.11, 17.902], [4.506, 2.04, 13.335], [2.006, 9.807, 12.134], [5.805, 8.146, 12.869], [9.581, 0.77, 14.634], [0.147, 9.255, 15.874], [3.312, 5.325, 12.415], [8.913, 7.956, 17.648], [3.485, 9.61, 18.725], [2.138, 5.326, 13.832], [8.48, 5.009, 15.74], [3.747, 9.694, 15.763], [9.748, 7.502, 14.305], [4.794, 0.491, 17.873], [1.237, 3.72, 16.474], [5.54, 3.282, 14.676], [7.084, 9.279, 17.749], [5.018, 5.218, 13.425], [6.794, 4.384, 16.213]]}, "structure_after_r2SCAN": {"cell_angstrom": [10.5, 10.5, 29.0], "elements": "O O O O O O O O O Si O O Si Si O Si Si Si O O O O O O O Si O O O O O Si O O O O O O O O O O Si Si Si O Si O O O Si O O O Si Si O O Si Si Si O Si O Si Si O O Si O Si Si O Hf O O Hf Hf Hf O O Hf Hf O O O O Hf O O O O Hf Hf Hf Hf Hf O O O O Hf Hf O O O Hf O Hf O O O Hf Hf O O Hf O O Hf O Hf O O O Hf Hf O O O O O O Hf O O O O O O O O O O Dy O O Ga O O O Ga O Ga O Ga O Dy O O Dy Dy O O", "tags": "01101110110101000101001000100111001000011100110111111101000100000100111121112212122111121122111111222112222212221121222222121221111122122212111111111111111111111111", "positions_angstrom": [[2.528, 2.356, 7.88], [3.384, 6.956, 11.075], [7.145, 2.099, 10.274], [9.384, 2.866, 5.607], [2.361, 1.332, 11.95], [1.105, 6.274, 10.508], [9.025, 3.852, 14.402], [5.701, 1.542, 8.265], [4.652, 1.813, 10.758], [2.169, 7.453, 10.133], [9.777, 0.232, 5.877], [9.905, 8.099, 10.53], [1.121, 2.605, 8.654], [0.384, 10.777, 14.493], [4.651, 5.591, 5.337], [5.046, 5.304, 8.492], [5.757, 1.38, 6.652], [8.917, 9.134, 9.789], [10.267, 6.33, 7.693], [1.646, 1.232, 14.604], [6.161, 8.542, 7.995], [0.676, 4.146, 8.497], [4.066, 7.317, 15.102], [8.3, 8.687, 6.325], [2.06, 7.514, 8.478], [2.782, 2.344, 6.261], [3.991, 10.12, 12.251], [6.246, 7.569, 5.552], [6.214, 5.723, 7.46], [7.885, 6.963, 14.389], [1.911, 9.019, 10.504], [10.067, 6.504, 10.923], [2.756, 3.814, 5.573], [6.211, 10.37, 6.178], [6.494, 0.145, 12.01], [10.495, 1.789, 7.812], [9.468, 9.701, 8.331], [2.093, 6.323, 6.168], [4.251, 1.66, 6.039], [5.192, 9.068, 10.283], [1.045, 2.301, 10.206], [7.586, 8.179, 9.933], [6.706, 8.83, 6.498], [8.045, 3.649, 6.194], [5.442, 9.408, 11.828], [8.358, 1.998, 12.474], [3.29, 5.213, 6.156], [6.07, 8.792, 15.42], [0.612, 3.238, 12.684], [5.294, 6.551, 9.516], [4.006, 1.29, 12.13], [5.422, 3.955, 9.343], [8.733, -0.016, 10.687], [7.075, 2.171, 14.78], [1.117, 7.121, 7.207], [7.71, 1.046, 11.363], [1.428, 1.684, 5.613], [7.371, 4.934, 5.365], [9.78, 4.975, 8.459], [1.683, 2.863, 11.588], [6.162, 5.963, 5.854], [6.855, 2.518, 6.217], [9.676, 9.382, 6.761], [8.59, 4.231, 7.634], [10.389, 1.69, 6.181], [6.049, 7.983, 9.458], [3.717, 4.89, 7.686], [0.492, 8.458, 6.515], [4.458, 8.743, 15.736], [9.253, 5.453, 9.941], [5.696, 2.392, 9.631], [8.492, 2.305, 14.079], [3.308, 9.517, 23.106], [3.298, 1.434, 15.674], [10.186, 8.373, 19.21], [9.919, 6.351, 12.517], [1.559, 3.116, 22.676], [1.56, 8.366, 22.674], [0.153, 4.836, 17.565], [6.811, 7.076, 23.042], [10.039, 3.005, 18.36], [3.308, 5.702, 21.575], [5.059, 8.365, 22.674], [0.568, 9.789, 13.143], [-0.111, 0.624, 19.358], [4.758, 3.776, 18.378], [4.494, 8.835, 17.389], [10.313, 0.452, 21.575], [1.503, 6.362, 17.423], [5.07, 6.226, 17.451], [10.307, 4.267, 23.099], [5.058, 9.832, 21.286], [10.189, 9.661, 17.63], [5.22, 1.95, 18.92], [4.899, 7.434, 19.046], [5.859, 6.922, 14.209], [6.459, 4.791, 17.745], [4.011, 3.322, 15.764], [10.31, 7.078, 23.042], [3.31, 1.827, 23.048], [1.56, 4.581, 21.284], [0.645, 4.599, 14.189], [1.628, 7.491, 19.061], [8.561, 9.836, 21.282], [1.561, 1.854, 21.094], [8.562, 7.107, 21.088], [8.559, 3.114, 22.669], [10.31, 9.519, 23.1], [8.574, 1.762, 18.923], [6.806, 4.265, 23.095], [5.056, 1.853, 21.088], [6.81, 1.826, 23.039], [8.548, 7.148, 18.88], [1.419, 2.076, 18.946], [5.059, 7.104, 21.09], [3.337, 8.675, 19.533], [5.057, 3.115, 22.669], [8.558, 4.584, 21.281], [8.565, 1.856, 21.086], [10.309, 5.701, 21.574], [1.562, 7.103, 21.091], [6.809, 0.449, 21.573], [1.845, 3.906, 18.533], [3.309, 4.268, 23.102], [8.53, 5.447, 17.34], [6.808, 5.701, 21.574], [3.309, 0.45, 21.58], [10.262, 5.847, 19.384], [3.314, 0.98, 19.465], [6.781, 0.642, 19.41], [3.29, 6.107, 19.429], [2.067, 1.18, 17.281], [1.562, 9.83, 21.282], [8.56, 8.368, 22.67], [10.176, 6.025, 15.364], [3.309, 7.076, 23.046], [10.31, 1.826, 23.046], [5.057, 4.582, 21.28], [1.644, 9.135, 17.762], [6.81, 9.517, 23.099], [6.783, 8.307, 18.947], [2.935, 3.856, 11.49], [6.874, 5.799, 19.428], [7.082, 2.925, 18.291], [3.234, 4.935, 17.176], [8.644, 0.511, 17.395], [4.334, 1.854, 13.564], [1.93, 9.967, 11.965], [5.834, 8.139, 12.669], [9.562, 1.187, 14.541], [0.06, 9.576, 15.552], [3.333, 5.546, 12.235], [8.695, 8.339, 17.18], [3.204, 10.069, 18.17], [2.109, 5.668, 13.578], [8.36, 5.416, 15.362], [3.622, 9.996, 15.227], [9.858, 7.789, 14.179], [4.803, 0.898, 17.28], [1.227, 4.009, 15.976], [5.504, 3.546, 14.276], [6.833, 9.735, 17.315], [5.016, 5.4, 13.123], [6.511, 5.071, 15.588]]}, "notes_on_the_results": {"known_limit": "Where our DFT code holds a lanthanide's 4f shell in the core, it uses pslibrary's PAW files with an added f projector. That projector was set by agreement with VASP, so a repeat in VASP isn't wholly independent. "}, "run_times": ["melt and quench of 2 cells with the learned potential PET-MAD, 64 runs (164 atoms): 2,379 to 7,115 s each on 4 vCPUs (AMD EPYC, Intel Xeon).", "r²SCAN relaxation in our DFT code, 128 runs (164 atoms): 133 to 1,207 s each on 16 vCPUs (AMD EPYC, Intel Xeon).", "HSE06 single point in our DFT code, 4 runs (164 atoms): 446 to 975 s each on 16 vCPUs (AMD EPYC, Intel Xeon)."]}